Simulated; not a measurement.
{"formula": "BaTcBr6", "space_group": "C2/m", "property": "magnetic ground state among collinear orders", "method": {"name": "r²SCAN+rVV10", "program": "dft", "known_error": "On insulators without a U in our tests, it told rightly whether a magnet has a net moment or is an antiferromagnet in 124 of 135, missed measured ordered moments by 0.4 μB on average, and gave an order to 9 of 22 that really have none. Its competing phases and elements may have used any of our builds. Put on one zero, their energies agreed within 0.13 meV per atom in nine of ten, but about one magnetic run in fifty ended in another state."}, "notes": ["The moments are spins alone, and a site's is that within a sphere whose radius is about 0.4 of its atom's shortest bond. That holds only a third to three quarters of a 4d or 5d ion's spin.", "Without a U, the gap in r²SCAN+rVV10 of a compound with moments on an open d shell can be several times too narrow."], "caution": "Some of these results are doubtful; see the notes after them.", "structure": {"cell": {"a": 8.096, "b": 9.995, "c": 6.394, "beta": 108.53}, "sites": [["Ba", "2a", 0, 0, 0], ["Tc", "2d", 0, 0.5, 0.5], ["Br", "4i", 0.2112, 0, 0.5657], ["Br", "8j", 0.1147, 0.3247, 0.7895]], "relaxed_in": "r²SCAN+rVV10", "starting_structure": "a calculated one from the Alexandria database"}, "values": {"magnetic_order": "antiferromagnetic", "kind_of_order_is_decided_in_this_method": true, "net_moment_μB_per_formula_unit": 0.0, "site_moments_μB": {"Tc": [2.15, -2.15]}, "list_of_orders": [{"order": "the ground state's order (spins opposed in all of the Tc–Tc pairs at 6.43 Å)", "energy_meV_per_magnetic_atom": -14.4}, {"order": "spins opposed in 2/3 of the Tc–Tc pairs at 6.43 Å", "energy_meV_per_magnetic_atom": -10.5}, {"order": "spins opposed in 1/3 of the Tc–Tc pairs at 6.43 Å", "energy_meV_per_magnetic_atom": -6.7}, {"order": "parallel spins", "energy_meV_per_magnetic_atom": 0}]}, "ground_state": {"method": "r²SCAN+rVV10", "program": "dft", "energy_above_hull_meV_per_atom": 37}, "notes_on_the_results": {"notes": ["By their coarse meshes of k-points, the list's energies can be several meV off.", "The crystal's relaxation moved far from the starting structure.", "The crystal's structure is within 0.1 Å of space group R-3m.", "The crystal's strongest bonds, judged by their lengths, formed chains before its relaxation, and now form a three-dimensional network.", "Spins are opposed in all of the Tc–Tc pairs at 6.39 Å and in all at 6.43 Å. With its spins parallel, the net moment is 3.00 μB per formula unit, which counts the spin outside the spheres too.", "This is the lowest state found from nine collinear starts. The list's distances and energies, per Tc, are from rougher runs with fewer k-points, on the structure relaxed from parallel spins. With the two compared states relaxed and with the full k-points, this state lies 15.3 meV per Tc below parallel spins. The list leaves out the state without moments, which lies at +1368."]}}